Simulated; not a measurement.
{"property": "XPS core-level shifts at a defect", "host": "β-Ga₂O₃", "formula": "Ga2O3", "space_group": "C2/m", "defect": "Li on a site of Ga next to S on a site of O", "symbol": "Li_Ga–S_O(+2)", "charge": 2, "series": ["Core-level shifts of Li in β-Ga₂O₃", "Core-level shifts of S in β-Ga₂O₃", "Core-level shifts of the host's atoms around a guest on a site of Ga next to S on a site of O in β-Ga₂O₃"], "method": "Every value is calculated by DFT, and not measured, in the plane-wave PAW program VASP 6.6.1. The cell has 170 sites, on a lattice from r²SCAN in our DFT code, with one mean-value k-point, a cutoff of 410 eV, a finer grid for the density than usual and the PAW files Ga_d_GW, Li_GW, O and S_GW. The start is the lowest state of this charge in an earlier search of many sites, shapes and spins, in r²SCAN and HSE06. Its relaxation is in the meta-GGA r²SCAN, as a closed shell. That state's bonds, charges and core levels are used to choose at most three atoms, within 5.5 Å of the defect. On that structure, r²SCAN, the screened hybrid HSE06 and the GGA PBEsol give each one's binding energy as the difference of two total energies (ΔSCF), without and with a whole core hole. Its electron leaves the cell, the valence electrons relax, and the atoms and the other core electrons are held. The hole has no spin, and there is no spin–orbit coupling. Such an energy holds a constant of the PAW file, so only its shift is given, from a reference in the same supercell. Our own code aligns each cell with the perfect one by its far atoms' core levels, and takes out the potential of a charged defect's images, as Kumagai and Oba's point charges (Phys. Rev. B 89, 195205) in the crystal's calculated static permittivity. Bader charges are from critic2, with the smooth valence density summed in the whole density's basins, so they can differ from all-electron ones. The warm-ups start from neutral atoms' density, which in a charged cell draws a harmless warning from VASP's mixer (BRMIX).", "definitions": "A positive shift is to a higher binding energy. It's that between two peaks of one sample, with one Fermi level, in the limit of few defects. A defect that moves the Fermi level also moves all the peaks together, which isn't counted. A charged defect's own potential is counted, with no screening by free carriers or by a nearby defect of the other sign. The initial-state part is from the Kohn–Sham core level in the ground state, and the screening part is the rest, which is negative where the electrons screen the hole better than at the reference. The final state is the one that an SCF with a closed shell reached, and there are no satellites, widths or intensities. Few atoms lie beside a dilute defect, so a shift doesn't show that its peak could be seen. A small v is a vacancy.", "lab_check": "This method missed its lab check, whose mark was a mean miss of 25%. On 36 shifts of a host's atom with one or two known bonds changed, r²SCAN's mean miss was 0.63 eV, or 56% of the measured shifts' mean size (59% in HSE06 and 52% in PBEsol). Of the 34 that were measured at 0.3 eV or more, it gave 33 the right sign and 1 almost no shift, but it gave the smaller shift of Si–H in silicon the wrong sign. All are lines of O, C, Si, Ge or As, so no metal's line was checked, and none was measured at a lone defect in a bulk crystal. They are of the same bond at a surface, at an interface or in a film, where its strain, screening and charge differ. Our shift was too large in 13 of the 14 where our defect was charged (mostly O–H), and too small in 15 of the 22 where it was neutral. On 6 shifts between two forms of a guest, mostly in heavily doped or implanted samples, r²SCAN's mean miss was 2.55 eV (89%), with every sign right. Most of that miss is from two shifts in SiO₂ between forms of opposite charge, which it made about 2.5 times too large.", "known_error": "In our tests in r²SCAN, a cell about twice as large moved 35 shifts at 16 charged defects by a mean 0.02 eV (1.5% of their mean size) and at most 0.08, and 12 shifts at 6 neutral ones by a mean 0.04 eV (6%) and at most 0.15, at a deep defect in silicon. A cutoff of 600 eV with harder PAW files for the light elements moved 20 shifts by a mean 0.01 eV (0.7%). Like atoms' core levels in the perfect cells differ by up to 0.04 eV, and mostly by under 0.01, so a shift of under 0.1 eV means little. Searching 61 defects again, with three times the random moves, found a lower state at 7 of their 183 stable charges (4%).", "notes": ["In our tests on a few gas molecules, the frozen core of this PAW file for S made S 2p shifts about 6% larger than all-electron ΔSCF's in PySCF."], "lines": [{"line": "Li 1s", "atom": "Li1", "which": "the defect's own Li", "neighbours_in_r²SCAN": "4 O at 1.78 to 2.12 Å, 1 S at 2.30 Å and 2 Ga at 2.58 Å", "Bader_charge_in_r²SCAN_e": 0.83, "against": "the line of Li_Ga(-2) in the same crystal", "shift_eV": {"r²SCAN": 1.45, "HSE06": 1.46, "PBEsol": 1.4}, "agreement_between_methods": "The three methods agree on the sign. They span 0.06 eV, or 4% of their mean size.", "parts_in_r²SCAN_eV": {"initial_state": 1.88, "screening": -0.43}, "alignment_and_images_included_in_r²SCAN_eV": 1.26, "reference_sites_in_r²SCAN": [{"neighbours": "6 O at 1.98 to 2.26 Å", "Bader_charge_e": 0.87}]}, {"line": "S 2p", "atom": "S2", "which": "the defect's own S", "neighbours_in_r²SCAN": "2 O at 1.60 Å, 1 Li at 2.30 Å and 1 Ga at 2.41 Å", "Bader_charge_in_r²SCAN_e": 1.25, "against": "the line of S_O(0) in the same crystal", "shift_eV": {"r²SCAN": 5.16, "HSE06": 5.31, "PBEsol": 4.82}, "agreement_between_methods": "The three methods agree on the sign. They span 0.49 eV, or 10% of their mean size.", "parts_in_r²SCAN_eV": {"initial_state": 4.84, "screening": 0.32}, "alignment_and_images_included_in_r²SCAN_eV": 0.5, "reference_sites_in_r²SCAN": [{"neighbours": "3 Ga at 2.18 to 2.28 Å", "Bader_charge_e": -0.97}]}, {"line": "O 1s", "atom": "O4", "which": "the O whose bonds the defect changes most, or one of several such, which is on or near a site of its own, 1.6 Å from the nearest part of the defect", "neighbours_in_r²SCAN": "1 S at 1.60 Å and 1 Ga at 1.92 Å", "Bader_charge_in_r²SCAN_e": -1.27, "against": "the line of O on the same kind of site in the perfect crystal", "shift_eV": {"r²SCAN": 2.57, "HSE06": 2.6, "PBEsol": 2.4}, "shift_from_the_mean_line_of_all_its_sites_eV": {"r²SCAN": 2.34, "HSE06": 2.37, "PBEsol": 2.18}, "agreement_between_methods": "The three methods agree on the sign. They span 0.20 eV, or 8% of their mean size.", "parts_in_r²SCAN_eV": {"initial_state": 2.55, "screening": 0.02}, "alignment_and_images_included_in_r²SCAN_eV": 0.56, "reference_sites_in_r²SCAN": [{"share": 0.33, "neighbours": "4 Ga at 1.87 to 2.08 Å", "Bader_charge_e": -1.31, "shift_from_the_mean_eV": 0.1}, {"share": 0.33, "neighbours": "3 Ga at 1.84 to 1.94 Å", "Bader_charge_e": -1.3, "shift_from_the_mean_eV": 0.12}, {"is_this_atom's": true, "share": 0.33, "neighbours": "3 Ga at 1.84 to 1.94 Å", "Bader_charge_e": -1.3, "shift_from_the_mean_eV": -0.22}]}], "structure_in_r²SCAN": {"shape": "One Li lies between the sites, with 4 O at 1.78 to 2.12 Å, 1 S at 2.30 Å and 2 Ga at 2.58 Å. One S lies between the sites, with 2 O at 1.60 Å, 1 Li at 2.30 Å and 1 Ga at 2.41 Å. A 6-fold site of Ga is empty, 1.22 Å from the Li and 1.12 Å from the S. A 4-fold site of O is empty, 2.71 Å from the Li and 1.50 Å from the S. The two empty sites are 2.01 Å apart. Those two atoms are 2.30 Å apart. The empty site of Ga is of kind 2 of 2, which has 6 O at 1.94 to 2.07 Å in the perfect crystal. The empty site of O is of kind 1 of 3, which has 4 Ga at 1.87 to 2.07 Å in the perfect crystal.", "largest_force_eV_per_Å": 0.03, "triplet_above_the_closed_shell_at_this_structure_and_k_point_eV": 3.09, "nearest_and_most_shifted_atoms": {"columns": "atom, x, y and z (Å from the defect's middle), Bader charge (e), and initial-state shift (eV; Ga 2p, Li 1s, O 1s and S 2p) from its own site in the perfect crystal, or for one of the defect's own atoms from its reference", "rows": ["Li1 -1.329 -0.003 0.645 +0.83 +1.88", "S2 0.476 0.005 -0.787 +1.25 +4.84", "O3 0.060 1.324 -1.584 -1.27 +2.52", "O4 0.065 -1.325 -1.575 -1.27 +2.55", "O5 -2.458 0.004 -0.736 -1.31 -0.34", "O6 -0.693 1.681 1.270 -1.31 +0.48", "O7 -0.680 -1.681 1.271 -1.31 +0.48", "O8 -2.914 -0.008 2.051 -1.31 +0.85", "Ga9 2.855 -0.011 -1.155 +1.75 +0.99", "Ga10 1.108 1.685 1.996 +1.95 +0.99", "Ga11 1.118 -1.691 2.007 +1.95 +0.99", "O12 0.857 0.000 2.900 -1.28 +1.19", "Ga13 -2.084 1.584 2.532 +1.90 +0.61", "Ga14 -2.069 -1.595 2.534 +1.90 +0.61", "O15 3.017 1.511 2.084 -1.29 +0.79", "O16 2.329 -0.014 -2.884 -1.29 +0.49", "Ga17 -0.618 -1.493 -3.366 +1.92 +1.04", "Ga18 -0.629 1.497 -3.383 +1.93 +1.03"]}, "references": {"Li_Ga(-2)": "One Li lies on a 6-fold site of Ga, with 6 O at 1.98 to 2.26 Å. The site of Ga that holds Li is of kind 2 of 2, which has 6 O at 1.94 to 2.07 Å in the perfect crystal.", "S_O(0)": "One S lies 0.43 Å from a 3-fold site of O, with 3 Ga at 2.18 to 2.28 Å. The site of O that holds S is of kind 3 of 3, which has 3 Ga at 1.84 to 1.94 Å in the perfect crystal."}, "primitive_cell_Å": ["0.0000 3.0398 0.0000", "-1.3888 0.0000 5.6410", "6.1283 -1.5199 0.0022"], "supercell_matrix": [[-2, -2, -1], [-4, 1, 0], [1, -1, -2]], "nearest_image_Å": 12.6}, "run_times": ["r²SCAN relaxation in VASP, with core levels and a triplet's single point, 3 runs (170 atoms): 1,319 to 2,267 s each on 16 vCPUs (AMD EPYC).", "r²SCAN relaxation of the perfect cell in VASP, with core levels (170 atoms): 1,010 s on 16 vCPUs (AMD EPYC).", "r²SCAN single point in VASP, and its Bader charges in critic2, 4 runs (170 atoms): 524 to 624 s each on 16 vCPUs (AMD EPYC).", "r²SCAN single points without a core hole and with each, in VASP, from a semilocal warm-up, 4 runs (170 atoms): 945 to 1,777 s each on 16 vCPUs (AMD EPYC, Intel Xeon).", "HSE06 single point without a core hole, in VASP, from a semilocal warm-up, 4 runs (170 atoms): 2,408 to 3,569 s each on 16 vCPUs (AMD EPYC).", "HSE06 single point with a core hole, in VASP, from a semilocal warm-up, 8 runs (170 atoms): 2,580 to 3,748 s each on 16 vCPUs (AMD EPYC, Intel Xeon).", "PBEsol single points without a core hole and with each, in VASP, from a semilocal warm-up, 4 runs (170 atoms): 421 to 1,211 s each on 16 vCPUs (AMD EPYC).", "PBEsol single point without a core hole, in VASP, from a semilocal warm-up (170 atoms): 371 s on 16 vCPUs (AMD EPYC)."]}